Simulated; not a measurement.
{"formula": "Ba3YB9O18", "space_group": "P6_3/m", "property": "Bader charges", "method": {"name": "r²SCAN, with Bader's analysis of the density", "program": "our DFT code", "known_error": "In our tests on over 100 crystals, our DFT code's and VASP's mean charges of an element differed by 0.01 e in the median, and by about 0.3 e at most, in perchlorates, where our DFT code's match a calculation with all the electrons."}, "notes": ["Sites are numbered by element in the order of the structure's list, and are given only where an element's atoms differ by 0.05 e or more.", "A Bader charge is not an oxidation state: in a salt it's usually smaller, and in an alloy it also counts how the atoms share the space.", "Our own script averages the atoms' charges, and gives any maximum of the density on a bond between two like atoms of a non-metal or metalloid to those atoms.", "The remaining notes are on the crystal's structure and ground state.", "The gap in r²SCAN is typically 20 to 30% too narrow, by our tests."], "values": {"mean_charges_e": {"Ba": 1.7, "Y": 2.33, "B": 2.41, "O": -1.62}, "charges_of_unlike_sites_e": {"O1": -1.58, "O2": -1.65, "O3": -1.58, "O4": -1.65}, "mean_basin_volumes_Å3": {"Ba": 24.8, "Y": 12.4, "B": 1.5, "O": 15.5}}, "structure": {"cell": {"a": 7.215, "c": 16.859}, "sites": [["Ba", "2a", 0, 0, 0.25], ["Ba", "4f", "1/3", "2/3", 0.1303], ["Y", "2b", 0, 0, 0], ["B", "6h", 0.4951, 0.1165, 0.25], ["B", "12i", 0.1647, 0.4495, 0.5824], ["O", "6h", 0.0814, 0.4143, 0.25], ["O", "6h", 0.458, 0.2905, 0.25], ["O", "12i", 0.0042, 0.2495, 0.5828], ["O", "12i", 0.1234, 0.62, 0.5816]], "relaxed_in": "r²SCAN", "starting_structure": "a measured one from the Crystallography Open Database"}, "ground_state": {"method": "r²SCAN", "program": "our DFT code", "energy_above_hull_meV_per_atom": 4, "magnetic_order": "none"}, "run_times": {"this_property": ["Our DFT code, r²SCAN single point with Bader charges (62 atoms, 75 k-points): 21 s on 16 vCPUs (AMD EPYC)."]}}